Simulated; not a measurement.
{"formula": "SrYb4Si5O17", "space_group": "P2_1/m", "property": "Bader charges", "method": {"name": "r²SCAN, with Bader's analysis of the density", "program": "our DFT code", "known_error": "In our tests on over 100 crystals, our DFT code's and VASP's mean charges of an element differed by 0.01 e in the median, and by about 0.3 e at most, in perchlorates, where our DFT code's match a calculation with all the electrons."}, "notes": ["Sites are numbered by element in the order of the structure's list, and are given only where an element's atoms differ by 0.05 e or more.", "A Bader charge is not an oxidation state: in a salt it's usually smaller, and in an alloy it also counts how the atoms share the space.", "Our own script averages the atoms' charges, and gives any maximum of the density on a bond between two like atoms of a non-metal or metalloid to those atoms.", "The values leave out spin–orbit coupling.", "The remaining notes are on the crystal's structure and ground state.", "r²SCAN binds trivalent Yb too weakly, by about 0.6 eV for each Yb atom beyond its usual error, and divalent YbCl₂ by 0.4, in our tests against measurement. It also puts Yb's filled 4f levels too high, which narrows the gap of a compound of divalent Yb or closes it.", "Beside the open 4f shell of trivalent Ce, Eu or Yb, the gap in r²SCAN usually opens at the 4f levels, and was 4 to 8 times too narrow in our tests on five oxides.", "With spin–orbit coupling a gap in r²SCAN is usually too narrow, so it needn't be nearer the real one than the gap without.", "r²SCAN can choose the wrong magnetic order, or give one to a crystal that really has none."], "caution": "The crystal's structure or ground state is in some doubt; see the notes after the results.", "structure": {"cell": {"a": 5.475, "b": 19.483, "c": 6.79, "beta": 106.48}, "sites": [["Sr", "2e", 0.2476, 0.25, 0.2725], ["Yb", "4f", 0.3009, 0.0398, 0.615], ["Yb", "4f", 0.35, 0.6587, 0.0259], ["Si", "2e", 0.0686, 0.25, 0.7669], ["Si", "4f", 0.1981, 0.0619, 0.0956], ["Si", "4f", 0.2301, 0.6354, 0.5034], ["O", "2a", 0, 0, 0], ["O", "2e", 0.3602, 0.25, 0.9129], ["O", "2e", 0.8694, 0.25, 0.9045], ["O", "4f", 0.0238, 0.1832, 0.6141], ["O", "4f", 0.0461, 0.131, 0.1177], ["O", "4f", 0.1027, 0.5621, 0.5297], ["O", "4f", 0.3701, 0.0744, 0.937], ["O", "4f", 0.3779, 0.034, 0.3143], ["O", "4f", 0.3768, 0.6734, 0.7142], ["O", "4f", 0.4137, 0.6291, 0.3521]], "relaxed_in": "r²SCAN", "starting_structure": "a calculated one from the Materials Project"}, "values": {"mean_charges_e": {"Sr": 1.7, "Yb": 2.23, "Si": 3.32, "O": -1.6}, "charges_of_unlike_sites_e": {"O1": -1.72, "O2": -1.6, "O3": -1.59, "O4": -1.7, "O5": -1.59, "O6": -1.57, "O7": -1.57, "O8": -1.56, "O9": -1.59, "O10": -1.58}, "mean_basin_volumes_Å3": {"Sr": 18.7, "Yb": 12.6, "Si": 2.8, "O": 15.6}}, "ground_state": {"method": "r²SCAN", "program": "our DFT code", "energy_above_hull_meV_per_atom": 1, "magnetic_order": "antiferromagnetic", "kind_of_order_is_decided_in_this_method": false}, "notes_on_the_results": {"notes": ["The remaining notes are on the crystal's structure and ground state.", "The magnetic order is undecided, since the lowest states are too close to rank with confidence.", "The ground state's band edges weren't searched for again with spin–orbit coupling, so its gap with that may be too wide."]}, "run_times": {"this_property": ["Our DFT code, r²SCAN single point with Bader charges (54 atoms, 60 k-points, spin-polarised): 25 min on 16 vCPUs (AMD EPYC)."]}}